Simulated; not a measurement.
{"formula": "Ba3In2Ga3", "space_group": "P6_3/mmc", "property": "plasma frequency and Fermi velocity", "method": {"name": "r²SCAN", "program": "The DFT code and BoltzTraP2 26.3.1", "known_error": "In our tests on 28 metals, its plasma frequencies missed the measured ones by 13% in the median and were mostly too high, most of all in the magnets Fe and FeSn, at 1.7 and 2.6 times the measured."}, "notes": ["The sums over the Fermi surface are at 300 K, without spin–orbit coupling. The plasma frequency is Drude's, unscreened. All electrons are taken to have one mean free path λ, which isn't calculated. Correlations that make electrons heavier are left out."], "caution": "Some of these results are doubtful; see the notes after them.", "values": {"plasma_frequency_eV": 2.2, "rms_fermi_velocity_1e5_m_per_s": 3.74, "resistivity_times_mean_free_path_1e-16_ohm_m2": 42.3, "lowest_plasma_frequency_eV": 1.79, "highest_plasma_frequency_eV": 2.85, "resistivity_times_mean_free_path_along_best_axis_1e-16_ohm_m2": 28.0, "resistivity_times_mean_free_path_along_worst_axis_1e-16_ohm_m2": 57.0}, "structure": {"cell": {"a": 6.373, "c": 13.906}, "sites": [["Ba", "2a", 0, 0, 0], ["Ba", "4f", "1/3", "2/3", 0.1251], ["In", "4f", "1/3", "2/3", 0.6261], ["Ga", "6h", 0.8673, 0.7346, 0.25]], "relaxed_in": "r²SCAN", "starting_structure": "a calculated one, made by putting other elements into a structure from the Materials Project or the Crystallography Open Database and relaxing it with the learned potential PET-OMat"}, "ground_state": {"method": "r²SCAN", "program": "dft", "energy_above_hull_meV_per_atom": 50, "magnetic_order": "none"}, "notes_on_the_results": {"notes": ["The plasma frequency is 1.79 eV in the ab plane and 2.85 along c, with a root mean square of 2.20. On their own k-mesh, these sums have 0.40 states per eV and atom at the Fermi level.", "The resistivity times λ is 57.0 × 10⁻¹⁶ Ω m² in the ab plane and 28.0 along c, with a harmonic mean of 42.3.", "A check of the slopes at some points suggests that the interpolation makes the plasma frequency about 4% too low."]}, "run_times": {"this_property": ["r²SCAN single point with band energies, 24 runs (16 atoms, 108 k-points): from 11 s (bands at 48 k-points) to 2.7 min (bands at 1,578 k-points) on 16 vCPUs (AMD EPYC), summing to 31 min.", "BoltzTraP2, band interpolation and Boltzmann transport, 6 runs (16 atoms): from 3 s (8 bands, 30 irreducible k-points) to 32 s (7 bands, 1,610 irreducible k-points) on 4 vCPUs (AMD EPYC), summing to 56 s.", "BoltzTraP2, band interpolation and Boltzmann transport, 2 runs (16 atoms, 8 bands): 3.8 min (4,480 irreducible k-points) and 28 min (12,620 irreducible k-points) on 32 vCPUs.", "Together these used 25 vCPU-hours."]}}